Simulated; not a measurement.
{"formula": "Au4GeBi2", "space_group": "P2_1/m", "property": "electric field gradients and quadrupole couplings", "method": {"name": "r²SCAN", "program": "dft", "known_error": "These runs use's own PAW data, which differ from the ground state's."}, "notes": ["Spin–orbit coupling is left out, which can move the gradients at and beside Au and Bi. In our tests it moved some heavy elements' by next to nothing, and Bi's in Bi₂Se₃ by over half."], "caution": "Some of these results are doubtful; see the notes after them.", "structure": {"cell": {"a": 7.147, "b": 6.674, "c": 6.88, "beta": 101.55}, "sites": [["Au", "2e", 0.0247, 0.25, 0.354], ["Au", "2e", 0.637, 0.25, 0.3841], ["Au", "4f", 0.2562, 0.5357, 0.9367], ["Ge", "2e", 0.3012, 0.25, 0.1751], ["Bi", "2e", 0.3688, 0.25, 0.6498], ["Bi", "2e", 0.8995, 0.25, 0.762]], "relaxed_in": "r²SCAN", "starting_structure": "a calculated one from the Alexandria database"}, "values": {"sites": {"Au1": {"Vzz_1e21_V_per_m2": -22.8, "asymmetry": 0.43, "isotope": "197Au", "quadrupole_coupling_size_MHz": 302, "highest_NQR_line_MHz": 156}, "Au2": {"Vzz_1e21_V_per_m2": 17.7, "asymmetry": 0.5, "isotope": "197Au", "quadrupole_coupling_size_MHz": 234, "highest_NQR_line_MHz": 122}, "Au3": {"Vzz_1e21_V_per_m2": -19.1, "asymmetry": 0.66, "isotope": "197Au", "quadrupole_coupling_size_MHz": 252, "highest_NQR_line_MHz": 135}, "Ge": {"Vzz_1e21_V_per_m2": -1.71, "asymmetry": 0.87, "isotope": "73Ge", "quadrupole_coupling_size_MHz": 8.1, "highest_NQR_line_MHz": 1.26}, "Bi1": {"Vzz_1e21_V_per_m2": -15.7, "asymmetry": 0.76, "Vzz_axis": "at 49° to its shortest bond (to Au)", "isotope": "209Bi", "quadrupole_coupling_size_MHz": 160, "highest_NQR_line_MHz": 25.4}, "Bi2": {"Vzz_1e21_V_per_m2": 32.5, "asymmetry": 0.6, "Vzz_axis": "along b", "isotope": "209Bi", "quadrupole_coupling_size_MHz": 332, "highest_NQR_line_MHz": 53.7}}}, "ground_state": {"method": "r²SCAN", "program": "dft", "energy_above_hull_meV_per_atom": 66, "magnetic_order": "none"}, "notes_on_the_results": {"notes": ["The gradients are for atoms at rest. Vzz is the tensor's principal value of largest size. A coupling is the size of eQVzz/h, for the isotope's tabulated quadrupole moment Q (Stone, IAEA, INDC(NDS)-0833, 2021, and for Bi arXiv:2503.19488). A site's number counts its element's sites in the structure's order.", "By Löwdin's projections in the DFT code, Bi1's p orbital along the axis of Vzz holds 1.08 electrons, and the two across it 1.04 each on average; Bi2's p orbital along the axis of Vzz holds 0.97 electrons, and the two across it 1.09 each on average. These counts move charge from anions to cations, so they compare only between sites with like neighbours, and to about 0.03 electron. In our tests an imbalance of under 0.2 electron followed the gradient poorly.", "The gradient at Au1, Au2 and Au3 is less sure than the known error says. Those of linear gold(I) were 11 to 38% too small, and those of square-planar gold(III) up to 1.9 mm/s off, most of all where the measured one is near zero.", "At Au1, Au2, Au3 and Ge, a coarser mesh of k-points may change the gradient by up to a quarter, or by 0.04 × 10²¹ V/m² where it is small.", "Where the asymmetry is near 1, Vzz's sign and axis say little.", "The remaining notes are on the crystal's structure and ground state.", "The crystal's relaxation moved far from the starting structure."]}, "run_times": {"this_property": ["r²SCAN single point with electric field gradients (14 atoms, 588 k-points): 62 s on 16 vCPUs (Intel Xeon).", "r²SCAN single point with electric field gradients on a coarser k-mesh as a check (14 atoms, 280 k-points): 79 s on 4 vCPUs (Intel Xeon).", "r²SCAN single point (14 atoms, 280 k-points): 34 s on 16 vCPUs (Intel Xeon).", "Together these used 31 vCPU-minutes."]}}